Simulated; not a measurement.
{"formula": "ErNb6Sn5", "space_group": "R-3m", "property": "orbital make-up of the electronic states", "method": {"name": "r²SCAN, with Löwdin's projections of the states", "program": "our DFT code", "known_error": "In our tests on 61 crystals, our DFT code and VASP agreed within 0.05 eV on a centre and 1 point on a share nine times in ten, but another choice of orbitals often changes a share by 10 to 60% of itself, and typically moves a centre by 0.1 eV, or by 0.3 for an early metal's d and 0.7 for a metal's p."}, "notes": ["Our DFT code projects the states on free atoms' orbitals, made orthogonal by Löwdin's method, and our own script averages over energy, so counts and shares are approximate.", "A shell's centre is the mean energy of the middle 80% of its filled states, over all its element's atoms, and its marks are the means around their 10% and 90% points. Its count includes its share of the bonds, so a formally empty shell has one too.", "Energies are from the Fermi level, and states are counted down to −17 eV. A shell may have gaps between its marks, so its centre is a mean and needn't be a level. Weight in a distant band can pull a mark far out, and the centre too.", "Densities of states are of both spins, and are converged to about 5%, except beside narrow peaks and in dips. Those at the Fermi level are averaged over about 0.1 eV, so beside a steep edge they take in its tail.", "The rest of the states lies in shells that aren't named, such as most elements' outer s, or in no orbital, as between the atoms. Most metals' empty p shells aren't projected on, so their neighbours' counts and shares take in part of that weight.", "The d shell of Er is wide enough to take in part of the neighbours' states, so its weight in the filled states and at the Fermi level can be too high.", "These states are calculated without spin–orbit coupling, which would split Sn 5p.", "The remaining notes are on the crystal's structure and ground state.", "Er is calculated as trivalent, with its 4f electrons held in the core, so their moment and levels are left out. Its PAW file is pslibrary's, regenerated with an added f projector that was set by agreement with VASP."], "structure": {"cell": {"a": 5.802, "c": 51.487}, "sites": [["Er", "6c", 0, 0, 0.0899], ["Nb", "18h", 0.1612, 0.8388, 0.4735], ["Nb", "18h", 0.1664, 0.8336, 0.2866], ["Sn", "6c", 0, 0, 0.0301], ["Sn", "6c", 0, 0, 0.1476], ["Sn", "6c", 0, 0, 0.2399], ["Sn", "6c", 0, 0, 0.3333], ["Sn", "6c", 0, 0, 0.4261]], "relaxed_in": "r²SCAN", "starting_structure": "a measured one from the Crystallography Open Database"}, "values": {"filled_shells": {"Er 5d": {"electrons_per_atom": 2.2, "centre_eV": -2.14, "lower_mark_eV": -6.8, "upper_mark_eV": -0.6}, "Nb 4d": {"electrons_per_atom": 4.3, "centre_eV": -1.98, "lower_mark_eV": -4.8, "upper_mark_eV": -0.5}, "Sn 5s": {"electrons_per_atom": 1.3, "centre_eV": -7.8, "lower_mark_eV": -9.3, "upper_mark_eV": -4.2}, "Sn 5p": {"electrons_per_atom": 2.8, "centre_eV": -2.83, "lower_mark_eV": -5.5, "upper_mark_eV": -0.9}}, "states_at_the_fermi_level_per_eV_per_atom": 0.39, "mean_states_per_eV_per_atom_in_ranges_from_the_fermi_level": {"−1.5 to 0 eV": 0.84, "−0.3 to 0 eV": 0.43, "0 to 0.3 eV": 0.34, "0 to 1.5 eV": 0.52}, "shares_at_the_fermi_level_percent": {"Nb 4d": 76, "Sn 5p": 14, "Er 5d": 4, "Sn 5s": 1, "the rest": 5}, "states_at_the_fermi_level_per_eV_per_atom_of_its_element": {"Er 5d": 0.18, "Nb 4d": 0.6, "Sn 5s": 0.013, "Sn 5p": 0.13}}, "ground_state": {"method": "r²SCAN", "program": "our DFT code", "energy_above_hull_meV_per_atom": 0, "magnetic_order_without_4f_moments": "none"}, "notes_on_the_results": {"notes": ["Within 1.5 eV of the Fermi level the density of states, per eV and atom and averaged over about 0.1 eV, is highest (1.12) at −1.15 eV. Within 1.5 eV of the Fermi level it is lowest (0.31) at +0.15 eV."]}, "run_times": {"this_property": ["Our DFT code, r²SCAN single point with density of states (24 atoms, 7×7×7 k-mesh, 13×13×13 k-mesh for the density of states): 2.8 min on 16 vCPUs (AMD EPYC)."]}}